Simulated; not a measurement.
{"formula": "LaCo4Cu", "space_group": "P-6m2", "property": "band gap", "method": {"name": "HSE06, without phonons or spin–orbit coupling", "program": "dft", "known_error": "In our tests HSE06 closed several narrow gaps, of up to 0.3 eV, and an optical one of 0.75 eV. A zero can also be false where the real crystal has a lower symmetry."}, "notes": ["The remaining notes are on the crystal's structure and ground state.", "r²SCAN puts the magnetic metals Cr, Fe and Co too low in energy beside many of their compounds, so one that has been made can seem unstable, most of all where that element is among its competing phases.", "r²SCAN can give a metal moments that are too large, or that the real one lacks, and can choose the wrong order."], "caution": "The crystal's structure or ground state is in some doubt; see the notes after the results.", "structure": {"cell": {"a": 5.031, "c": 3.998}, "sites": [["La", "1a", 0, 0, 0], ["Co", "1c", "1/3", "2/3", 0], ["Co", "3k", 0.4992, 0.5008, 0.5], ["Cu", "1e", "2/3", "1/3", 0]], "relaxed_in": "r²SCAN", "starting_structure": "a guess, made by putting other elements into another crystal's structure, and relaxing or resizing it with learned potentials"}, "values": {"band_gap_eV": 0.0}, "ground_state": {"method": "r²SCAN", "program": "dft", "energy_above_hull_meV_per_atom": 121, "band_gap_eV": 0.0, "magnetic_order": "ferromagnetic"}, "notes_on_the_results": {"notes": ["Neither spin has a gap at the Fermi level in HSE06.", "The remaining notes are on the crystal's structure and ground state.", "The search of magnetic orders also led to another form, with space group Amm2 and 14.86 Å³ per atom, which is 8 meV per atom lower, and which the energy above the hull doesn't count."]}, "run_times": {"this_property": ["HSE06 single point with band energies (6 atoms, 189 k-points, bands at 7 k-points, spin-polarised): 3.2 min on 16 vCPUs (AMD EPYC).", "HSE06 single point (6 atoms, 189 k-points, spin-polarised): 3.0 min on 16 vCPUs (AMD EPYC).", "Together these used 1.7 vCPU-hours."]}}